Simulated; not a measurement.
{"formula": "Ba3In2O5Se", "space_group": "P4/mmm", "property": "relaxed structure and formation energy", "method": {"name": "r²SCAN", "program": "dft", "known_error": "On oxides and halides in our tests, it missed measured formation enthalpies by 0.07 eV per atom and volumes by 1% on average. Its competing phases and elements may have used any of our builds. Put on one zero, their energies agreed within 0.13 meV per atom in nine of ten, but about one magnetic run in fifty ended in another state."}, "notes": ["A learned potential took the relaxation's first steps, and DFT finished it. No distortion of lower symmetry was looked for, except any that an order of spins or orbitals brings, so the crystal may be unstable against one.", "The hull is built from a list of measured and predicted phases of these elements, in the same method. Most of those were relaxed by a learned potential and then loosely by DFT, which in a few left the potential's cell as it was.", "A label such as Ba1 counts that element's sites, in the structure's order.", "Our list of phases has no other structure of this formula, so none was compared.", "The gap of an oxide of Zn, Cd, In or tetravalent Sn in r²SCAN is often half the real one."], "structure": {"cell": {"a": 4.224, "c": 11.701}, "sites": [["Ba", "1a", 0, 0, 0], ["Ba", "2g", 0, 0, 0.3453], ["In", "2h", 0.5, 0.5, 0.1772], ["O", "1c", 0.5, 0.5, 0], ["O", "4i", 0, 0.5, 0.2004], ["Se", "1d", 0.5, 0.5, 0.5]], "relaxed_in": "r²SCAN", "before_relaxation": {"source": "a calculated one, made by putting other elements into a structure from the Materials Project or the Crystallography Open Database and relaxing it with the learned potential PET-OMat", "space_group": "P4/mmm", "cell": {"a": 4.268, "c": 11.93}, "sites": [["Ba", "1a", 0, 0, 0], ["Ba", "2g", 0, 0, 0.3455], ["In", "2h", 0.5, 0.5, 0.1765], ["O", "1c", 0.5, 0.5, 0], ["O", "4i", 0, 0.5, 0.2015], ["Se", "1d", 0.5, 0.5, 0.5]]}}, "values": {"formation_energy_eV_per_atom": -2.338, "energy_above_hull_meV_per_atom": 0, "cohesive_energy_eV_per_atom": 4.85, "band_gap_eV": 0.93, "gap_is_direct": true, "least_direct_gap_eV": 0.93, "density_g_per_cm3": 6.37, "volume_Å3_per_atom": 18.98, "magnetic_order": "none", "dimensions_of_bonding": 3, "is_polar": false, "nearest_neighbours_Å": {"In–O": 2.07, "Ba–O": 2.71, "Ba–Se": 3.49}, "neighbours": {"Ba1": "12 O (4 at 2.99 and 8 at 3.16 Å) [BaO₁₂ cuboctahedron]", "Ba2": "4 O at 2.71 Å and 4 Se at 3.49 Å [BaO₄Se₄ square antiprism]", "In": "5 O (1 at 2.07 and 4 at 2.13 Å) [InO₅ square pyramid]", "O1": "2 In at 2.07 Å (180° apart) and 4 Ba at 2.99 Å", "O2": "2 In at 2.13 Å (165° apart) and 4 Ba (2 at 2.71 and 2 at 3.16 Å)", "Se": "8 Ba at 3.49 Å"}, "shortest_distances_of_other_pairs_Å": {"Ba–In": 3.58, "Ba–Ba": 3.62}, "lowest_mixture_of_other_formulas": [{"formula": "Ba3In2O6", "space_group": "I4/mmm", "share_of_atoms": 0.5, "formation_energy_eV_per_atom": -2.413, "structure_is_from": "the Materials Project"}, {"formula": "BaIn2O4", "space_group": "P2_1/m", "share_of_atoms": 0.318, "formation_energy_eV_per_atom": -2.17, "structure_is_from": "OQMD"}, {"formula": "BaSe", "space_group": "Fm-3m", "share_of_atoms": 0.182, "formation_energy_eV_per_atom": -2.389, "structure_is_from": "the Materials Project"}], "energy_above_that_mixture_meV_per_atom": -7}, "notes_on_the_results": {"notes": ["Through its 12 O, Ba1 shares faces with 6 Ba and 8 In, and corners with 12 Ba. Through its 4 O and 4 Se, Ba2 shares faces with 6 Ba, edges with 4 Ba and 4 In, and corners with 12 Ba. Through its 5 O, In shares faces with 4 Ba, edges with 4 Ba, and corners with 5 In (In–O–In 165 to 180°).", "The formation energy is relative to bcc Ba, tetragonal In, O₂ molecules and trigonal Se.", "The relaxed crystal is itself among the listed phases, one from our own calculations.", "No moments survive from a start with parallel spins.", "The band gap is direct, at Γ."]}, "run_times": {"relaxation_and_ground_state": ["r²SCAN single point, 2 runs (11 atoms): 13 s (50 k-points, spin-polarised) and 14 s (196 k-points) on 4 vCPUs (AMD EPYC).", "r²SCAN relaxation (11 atoms, 100 k-points, 4 steps): 13 s on 4 vCPUs (AMD EPYC).", "r²SCAN single point with band energies, 4 runs (11 atoms, 128 k-points): from 10 s (bands at 4 k-points) to 19 s (bands at 85 k-points) on 4 vCPUs (AMD EPYC), summing to 52 s.", "Together these used 6.1 vCPU-minutes."]}}